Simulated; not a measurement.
{"formula": "Cs3Na2AgF9", "space_group": "P-3m1", "property": "magnetic ground state among collinear orders", "method": {"name": "r²SCAN", "program": "dft", "known_error": "On oxides and halides that come out as metals without a U in our tests, it told rightly whether a magnet has a net moment or is an antiferromagnet in 25 of 44, and gave moments to 32 of 38 that have no magnetic order. Its competing phases and elements may have used any of our builds. Put on one zero, their energies agreed within 0.13 meV per atom in nine of ten, but about one magnetic run in fifty ended in another state."}, "notes": ["The moments are spins alone, and a site's is that within a sphere whose radius is about 0.4 of its atom's shortest bond.", "A label such as F1 counts that element's sites, in the structure's order.", "The polarisation is averaged over about 0.1 eV.", "Without a U, r²SCAN can turn an insulating oxide or halide with moments into a metal.", "r²SCAN can give a metal moments that are too large, or that the real one lacks, and can choose the wrong order."], "caution": "Some of these results are doubtful; see the notes after them.", "structure": {"cell": {"a": 6.3, "c": 7.751}, "sites": [["Cs", "1a", 0, 0, 0], ["Cs", "2d", "1/3", "2/3", 0.3051], ["Na", "2d", "1/3", "2/3", 0.8398], ["Ag", "1b", 0, 0, 0.5], ["F", "3e", 0.5, 0, 0], ["F", "6i", 0.1522, 0.8478, 0.6475]], "relaxed_in": "r²SCAN", "starting_structure": "a calculated one from the Alexandria database"}, "values": {"magnetic_order": "ferromagnetic", "kind_of_order_is_decided_in_this_method": false, "net_moment_μB_per_formula_unit": 1.0, "magnetisation_T": 0.044, "site_moments_μB": {"Ag": 0.53, "F1": -0.08, "F2": [0.22, 0.06]}, "spin_polarisation_at_fermi_level_percent": 99, "whole_band_gap_of_the_insulating_spin_eV": 0.76, "list_of_orders_from_another_structure_or_filling": [{"order": "parallel spins (0.7 μB on Ag)", "energy_meV_per_magnetic_atom": 0}, {"order": "spins opposed in none of the Ag–Ag pairs at 6.27 Å and half at 7.76 Å (0.6 μB on Ag)", "energy_meV_per_magnetic_atom": 14.1}, {"order": "spins opposed in 2/3 of the Ag–Ag pairs at 6.27 Å and all at 7.76 Å (0.6 μB on Ag)", "energy_meV_per_magnetic_atom": 23}, {"order": "spins opposed in none of the Ag–Ag pairs at 6.27 Å and all at 7.76 Å", "energy_meV_per_magnetic_atom": 28}]}, "ground_state": {"method": "r²SCAN", "program": "dft", "energy_above_hull_meV_per_atom": 21}, "notes_on_the_results": {"notes": ["By their coarse meshes of k-points, the list's energies can be several meV off.", "The runs in the list of orders had another structure, spin state or filling of the orbitals than the ground state, so their energies don't measure the coupling of its spins.", "The magnetic order is undecided, since the lowest states are too close to rank with confidence. One of them has opposed spins and no net moment, and the values are for another.", "This is the lowest state found from eight collinear starts. The list's distances and energies, per Ag, are from rougher runs with fewer k-points, on the structure to which parallel spins first relaxed. With the two compared states relaxed and with the full k-points, the best other state (spins opposed in 2/3 of the pairs at 6.27 Å and all at 7.76 Å) lies 2.6 meV per Ag higher. The list leaves out further states, from +33 up.", "Parallel spins gain 45 meV per Ag on leaving the crystal's symmetry, under which the electrons share a degenerate level's orbitals equally. That comes from filling some of those orbitals rather than others, together with the distortion, and mostly from the filling if the atoms hardly move.", "A distortion to a lower symmetry strains the crystal by up to 0.9% and shifts atoms by up to 0.08 Å, which is averaged out in the structure that is given. Before that averaging, Ag has 6 F (4 at 1.97 and 2 at 2.10 Å).", "The ground state's Fermi level lies about 0.1 eV below a gap of about 0.5 eV, with 1 hole between them for every 15 atoms. It is a half-metal, with its gap in the minority spin."]}}